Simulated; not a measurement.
{"formula": "SrPdPtBi2", "space_group": "P2_1/m", "property": "band gap", "method": {"name": "HSE06, without phonons or spin–orbit coupling, but for the values that name the coupling", "program": "dft", "known_error": "In our tests HSE06 closed several narrow gaps, of up to 0.3 eV, and an optical one of 0.75 eV. A zero can also be false where the real crystal has a lower symmetry."}, "caution": "The crystal's structure or ground state is in some doubt; see the notes after the results.", "structure": {"cell": {"a": 5.03, "b": 4.746, "c": 10.549, "beta": 93.39}, "sites": [["Sr", "2e", 0.2345, 0.25, 0.2398], ["Pd", "2e", 0.2623, 0.25, 0.6284], ["Pt", "2e", 0.8287, 0.25, 0.9982], ["Bi", "2e", 0.3138, 0.25, 0.885], ["Bi", "2e", 0.751, 0.25, 0.5059]], "relaxed_in": "r²SCAN+rVV10", "starting_structure": "a calculated one, made by putting other elements into a structure from the Materials Project or the Crystallography Open Database and relaxing it with the learned potential PET-OMat"}, "values": {"band_gap_eV": 0.0, "band_gap_with_spin_orbit_eV": 0.0}, "ground_state": {"method": "r²SCAN+rVV10", "program": "dft", "energy_above_hull_meV_per_atom": 22, "band_gap_eV": 0.0, "band_gap_with_spin_orbit_eV": 0.0, "magnetic_order": "none"}, "notes_on_the_results": {"notes": ["When HSE06 is made self-consistent with spin–orbit coupling, there is still no gap.", "The remaining notes are on the crystal's structure and ground state.", "Another structure of this formula, one from OQMD in space group P2_1/m too but with its atoms arranged differently, lies 14 meV per atom below the crystal."]}, "run_times": {"this_property": ["HSE06 single point with band energies (10 atoms, 64 k-points, bands at 9 k-points): 39 s on 16 vCPUs (AMD EPYC).", "r²SCAN+SOC single point with band energies (10 atoms, 120 k-points, with a search for the band edges over many further k-points): 39 s on 16 vCPUs (AMD EPYC).", "HSE06+SOC single point with band energies (10 atoms, 64 k-points, bands at 4 k-points): 4.7 min on 32 vCPUs (AMD EPYC).", "r²SCAN single point (10 atoms, 40 k-points): 10 s on 4 vCPUs (AMD EPYC).", "r²SCAN single point (10 atoms, 360 k-points): 14 s on 16 vCPUs (AMD EPYC).", "r²SCAN single point with band energies (10 atoms, 180 k-points, bands at 282 k-points): 15 s on 16 vCPUs (AMD EPYC).", "Together these used 3.0 vCPU-hours."]}}